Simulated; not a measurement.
{"formula": "Mn2GeS4", "space_group": "Pnma", "property": "lattice thermal conductivity", "of": {"temperature_K": 600}, "method": {"name": "the phonons' Boltzmann equation with three-phonon, four-phonon and isotope scattering but none by spins, and wave-like tunnelling between branches, on forces from r²SCAN", "program": "The DFT code, phono3py 4.13 and FourPhonon 1.3, with our own scripts for the force constants", "known_error": "In our test of r²SCAN near 300 K on 7 crystals with such strongly damped phonons, it was typically a factor of 1.4 from the measured value, and mostly too low. None of those was a metal or a magnet, or held hydrogen."}, "notes": ["The crystal is taken as perfectly ordered, and any mixing of its elements on one kind of site, as in a solid solution, would usually lower the conductivity, and greatly if their masses differ widely.", "The conductivity is a mean over directions, for the perfect lattice as it is at 0 K, whether or not that survives to this temperature.", "The force constants were fitted to the forces in 50 randomly displaced supercells, with Born charges found by perturbation theory with PBEsol+U, on the crystal as relaxed in that, with a U of 3.9 eV on Mn.", "The forces are those of the antiferromagnetic state that was calculated, at 0 K. Heat that the spins carry is left out, and so is their scattering of phonons. That scattering would lower the lattice's part, above all where the spins are disordered. In our test at 300 K, MnF₂, MnO and MnTe, and NiO and Fe₂O₃ with a U, came out at 0.7 to 1.4 times their measured conductivities, but Cr₂O₃ at 3.4 times.", "The strongest bonds set the cubic forces' share, which says little of a loosely held atom.", "The carriers' medians are weighted by the heat that each mode carries, and that of the free path needn't be the product of the other two. These medians follow whichever modes still carry the heat, so more scattering can raise them.", "Branches are counted from the lowest at each wavevector.", "The phonons' mesh has 189 wavevectors, and a listed mode's share of the heat is that of all its equivalent wavevectors together. The modes nearest Γ also stand for the longer waves that the mesh misses, so their shares, and those of the lowest frequencies, depend on the mesh.", "Tunnelling between branches is in the conductivity, and is left out of the shares of the heat and of the medians.", "An element's sites are numbered in the order in which the structure lists them.", "The heat capacity and the diffusivity too are the vibrations' alone.", "Wavevectors q are in the reciprocal axes of the conventional cell.", "The remaining notes are on the crystal's structure and ground state.", "r²SCAN can choose the wrong magnetic order, or give one to a crystal that really has none."], "caution": "Some of these results are doubtful; see the notes after them.", "values": {"conductivity_W_per_m_K": 1.3, "conductivity_by_axis_W_per_m_K": {"a": 0.93, "b": 1.3, "c": 1.7}, "isotopically_pure_conductivity_W_per_m_K": 1.3, "conductivity_in_100_nm_grains_W_per_m_K": 1.1, "conductivity_by_axis_within_one_100_nm_grain_W_per_m_K": {"a": 0.82, "b": 1.1, "c": 1.3}, "frequency_below_which_heat_is_carried_in_100_nm_grains_cm-1": {"50%": 49, "90%": 115}, "percent_of_heat_by_the_lowest_three_branches_in_100_nm_grains": 65, "lattice_thermal_diffusivity_mm2_per_s": 0.66, "isochoric_heat_capacity_MJ_per_m3_K": 1.99, "heat_carriers": {"median_free_path_nm": 16, "median_speed_km_per_s": 2.6, "median_lifetime_ps": 5.0, "percent_of_heat_capacity_that_carries_half_the_heat": 0.4}, "frequency_below_which_heat_is_carried_cm-1": {"50%": 42, "90%": 96}, "percent_of_heat_by_frequency_cm-1": {"0 to 40": 48, "40 to 60": 25, "60 to 80": 14, "80 to 100": 4, "100 to 120": 2, "120 to 140": 2, "140 to 160": 1, "over 160": 5}, "percent_of_heat_by_branch": {"1": 19, "2": 30, "3": 23, "4": 3, "5": 7, "6": 1, "7 to 84": 17}, "modes_that_carry_the_most_heat": [{"branch": 3, "at": "q = (0, 0, 1/9)", "equivalent_wavevectors": 2, "frequency_cm-1": 38, "speed_km_per_s": 6.1, "lifetime_ps": 21, "percent_of_heat": 9.3}, {"branch": 2, "at": "q = (0, 1/7, 1/9)", "equivalent_wavevectors": 4, "frequency_cm-1": 28, "speed_km_per_s": 3.1, "lifetime_ps": 27, "percent_of_heat": 5.7}, {"branch": 3, "at": "q = (0, 1/7, 0)", "equivalent_wavevectors": 2, "frequency_cm-1": 32, "speed_km_per_s": 4.8, "lifetime_ps": 18, "percent_of_heat": 5.5}, {"branch": 2, "at": "q = (1/3, 0, 1/9)", "equivalent_wavevectors": 4, "frequency_cm-1": 33, "speed_km_per_s": 3.0, "lifetime_ps": 19, "percent_of_heat": 4.7}, {"branch": 2, "at": "q = (1/3, 1/7, 1/9)", "equivalent_wavevectors": 8, "frequency_cm-1": 38, "speed_km_per_s": 2.9, "lifetime_ps": 8.7, "percent_of_heat": 3.5}, {"branch": 3, "at": "q = (0, 1/7, 1/9)", "equivalent_wavevectors": 4, "frequency_cm-1": 47, "speed_km_per_s": 5.2, "lifetime_ps": 5.0, "percent_of_heat": 3.1}, {"branch": 5, "at": "q = (1/3, 1/7, 0)", "equivalent_wavevectors": 4, "frequency_cm-1": 53, "speed_km_per_s": 4.4, "lifetime_ps": 4.4, "percent_of_heat": 2.4}, {"branch": 5, "at": "q = (1/3, 1/7, 1/9)", "equivalent_wavevectors": 8, "frequency_cm-1": 61, "speed_km_per_s": 4.3, "lifetime_ps": 2.5, "percent_of_heat": 2.2}], "heat_capacity_weighted_anharmonic_linewidth_percent_of_frequency": 6.9, "cubic_forces_at_classical_thermal_displacements_percent_of_harmonic": 26, "four_phonon_percent_of_heat_carrying_phonons_scattering": 14, "tunnelling_percent_of_conductivity": 27}, "structure": {"cell": {"a": 12.717, "b": 7.403, "c": 6.021}, "sites": [["Mn", "4a", 0, 0, 0], ["Mn", "4c", 0.2287, 0.25, 0.4933], ["Ge", "4c", 0.4105, 0.25, 0.9146], ["S", "4c", 0.0702, 0.25, 0.7426], ["S", "4c", 0.4073, 0.25, 0.2789], ["S", "8d", 0.1677, 0.5157, 0.2495]], "relaxed_in": "r²SCAN", "starting_structure": "a calculated one from the Materials Project"}, "ground_state": {"method": "r²SCAN", "program": "dft", "energy_above_hull_meV_per_atom": 0, "magnetic_order": "antiferromagnetic"}, "notes_on_the_results": {"notes": ["The conductivity would be 13% higher without four-phonon scattering, and unchanged in the relaxation-time approximation.", "Our own correction for the longest sound waves, which phono3py's mesh samples poorly, gives 13% of the conductivity.", "The grains' walls are taken to scatter every phonon. The conductivity in grains includes 0.35 W/(m K) of tunnelling, which was calculated again with the walls' scattering added to the modes' widths. The values by axis within one grain include tunnelling.", "Tunnelling isn't calculated again for the mean values without four-phonon scattering and with one isotope of each element, but is held at 0.35 W/(m K).", "By the fitted force constants, the lowest optical mode at Γ is 52 cm⁻¹, moving the atoms mostly along b, with 46% of its kinetic energy on Mn (40% on Mn1), 35% on S (16% on S1 and 10% on S3) and 19% on Ge; and the lowest mode of the waves that double the cell, at q = (1/2, 0, 0), is 34 cm⁻¹, moving the atoms mostly along c, with 39% of its kinetic energy on S (19% on S3 and 10% on S1), 38% on Mn (20% on Mn1 and 18% on Mn2) and 23% on Ge. Under 40 cm⁻¹ the fit can be off by tens of cm⁻¹, and can hide a weak instability. A mode can be low because its atoms are heavy, so these shares needn't show which atom is held most loosely.", "At 600 K its phonons are strongly damped. Heat then also shifts their frequencies, which is left out, and can change the value by a third or more.", "A separate calculation of its harmonic spectrum, by frozen waves, found no imaginary mode at its own wavevectors.", "The remaining notes are on the crystal's structure and ground state.", "Without a U, the gap in r²SCAN of a compound with moments on an open d shell can be several times too narrow."]}, "run_times": {"this_property": ["Drawing of randomly displaced supercells: 2 s on 4 vCPUs (AMD EPYC).", "r²SCAN single point, 54 runs (spin-polarised): from 42 s (84 atoms, 6 k-points) to 2.5 min (140 atoms, 6 k-points) on 16 vCPUs (AMD EPYC), summing to 71 min.", "PBEsol+U single point (28 atoms, 18 k-points, spin-polarised): 23 s on 4 vCPUs (AMD EPYC).", "PBEsol+U single point (28 atoms, 90 k-points, spin-polarised): 22 s on 16 vCPUs (AMD EPYC).", "PBEsol+U relaxation (28 atoms, 18 k-points, spin-polarised, 5 steps): 14 s on 16 vCPUs (AMD EPYC).", "PBEsol+U single point with band energies, 3 runs (28 atoms, 90 k-points, spin-polarised): from 28 s (bands at 13 k-points) to 60 s (bands at 81 k-points) on 16 vCPUs (AMD EPYC), summing to 2.2 min.", "PBEsol+U DFPT permittivity and Born charges with their ground state (28 atoms, 48 k-points, 192-point k-mesh for the field's response in a reduced basis, spin-polarised): 11 min on 32 vCPUs (AMD EPYC).", "phono3py and FourPhonon, phonon Boltzmann transport with three-phonon scattering and randomly sampled four-phonon processes, after a fit of force constants to given forces (28 atoms, 189 three-phonon q-points): 5.3 min on 16 vCPUs (Intel Xeon).", "Together these used 27 vCPU-hours."]}}